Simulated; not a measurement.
{"material": "amorphous Si₉₀Sc₁₀ oxide", "family": "silicate, aluminate and oxynitride glasses", "design": {"Al": 0, "Mg": 0, "Sr": 0, "La": 0, "Y": 0, "Sc": 10, "Ta": 0, "Ti": 0, "nitrogen": 0}, "nominal_atomic_percent": {"Si": 30.51, "Sc": 3.39, "O": 66.1}, "method": "A learned potential (a NEP fitted to r²SCAN) cooled 16 melts of about 401 atoms from 4120 K at 7 K/ps in LAMMPS. Anions were kept from pairing in the melts, and any percentage of N in the name is of the anions. The densities and neighbours are the potential's, at 300 K, over the 16 that stayed amorphous. The mean coordination counts the anions around a cation, which lie within 2.75 Å of Sc and 2.1 Å of Si. The neighbours are counted in the same way. The rest are means over small cells, which the potential quenched faster. r²SCAN in the DFT code relaxed the atoms without spin, in a cell whose volume the potential had set, and HSE06 was run on the result. A gap lies between a cell's highest filled and lowest empty levels at Γ, so tail and defect states count. The formation energy is from the elements' crystals and O₂ and N₂ molecules, with no correction. The quench is many orders of magnitude faster than any real melt's, and the glass has no hydrogen or pores, so a deposited film may be denser or lighter. This composition may crystallise or unmix when it is really melted.", "check_against_measurements": {"summary": "This method's density was compared with 56 measurements on bulk silicate, aluminate and oxynitride glasses, of which 23 were new after the potential's last refit. It was 4% low on average and 11% low at worst, in the only glass with Ta, and a change between two glasses was off by 3.7% (root mean square). Only one glass had Ti, and every one with nitrogen also had Mg, Sr, Sc, Y or La. The number density is the same quantity over the known mean mass, so it has the same errors. No deposited film was compared, and nor was any gap, formation energy or coordination number.", "properties": {"density": {"bar": "met", "least_change_taken_as_resolved": "8%"}, "number density": {"bar": "met", "least_change_taken_as_resolved": "8%"}}}, "density_g_per_cm3": {"mean": 2.29, "standard_error": 0.009}, "atoms_per_nm3": {"mean": 66.718, "standard_error": 0.278}, "mean_coordination": {"mean": 4.105, "standard_error": 0.005}, "formation_energy_ev_per_atom": {"mean": -2.967, "standard_error": 0.007}, "r2scan_gap_ev": {"mean": 4.685, "standard_error": 0.209}, "hse06_gap_ev": {"mean": 5.983, "standard_error": 0.179}, "each_glass_density_g_per_cm3": [2.305, 2.236, 2.343, 2.341, 2.31, 2.261, 2.33, 2.276, 2.266, 2.282, 2.291, 2.251, 2.292, 2.306, 2.219, 2.331], "neighbours": {"Sc": {"O": {"number": 5.037, "distance_angstrom": 2.133}}, "Si": {"O": {"number": 4.001, "distance_angstrom": 1.626}}}, "small_cells": {"asked": 6, "relaxed": 6, "with_hse06": 6, "whose_relaxation_ended_early": 0, "with_crystalline_order": 0}, "run_times": ["a learned potential's quench at 7 K/ps in LAMMPS, 4 melts to a run, 4 runs (399 to 401 atoms): 4,799 to 5,319 s each on 4 vCPUs (AMD EPYC).", "a learned potential's quench of 6 small cells in LAMMPS (80 atoms): 311 s on 4 vCPUs (AMD EPYC).", "r²SCAN relaxation, 6 runs (80 to 82 atoms): 26 to 170 s each on 16 vCPUs (Intel Xeon).", "r²SCAN single point, 6 runs (80 to 82 atoms): 6 to 13 s each on 16 vCPUs (Intel Xeon).", "HSE06 single point, 6 runs (80 to 82 atoms): 20 to 34 s each on 16 vCPUs (Intel Xeon)."]}